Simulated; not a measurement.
{"formula": "Hf2Al", "space_group": "I4/mcm", "property": "surface energy and work function", "of": {"face": "(1 0 0)", "termination": "half a plane of Al, with Hf at 1.03 Å beneath it as cut"}, "method": {"name": "r²SCAN on a slab", "program": "dft", "known_error": "In our r²SCAN tests, work functions were 0.2 eV too low on average and up to 0.7 (37 faces of 16 crystals), and five elements' mean surface energies within 21% of measurement; compounds' are untested."}, "notes": ["The surface stress is rough: in our test on one face of a metal, it went from 0.8 to 1.9 N/m with the mesh and the thickness.", "The cut leaves half of one plane on each side, and a face that ends in a whole plane can have very different values.", "The cut breaks 28.0 Hf–Hf (2.92 to 3.66 Å) and 22.4 Hf–Al (2.90 Å) bonds per nm², for the two new faces together.", "The slab is bare and stoichiometric. A learned potential (PET-OMat) chose its cut and starting positions, from which r²SCAN relaxed it. A reconstruction may have been missed, and no other thickness was tried.", "The values leave out spin–orbit coupling."], "structure": {"cell": {"a": 6.815, "c": 5.232}, "sites": [["Hf", "8h", 0.1513, 0.6513, 0], ["Al", "4a", 0, 0, 0.25]], "relaxed_in": "r²SCAN", "starting_structure": "a calculated one from the Materials Project", "slab": {"atoms": 60, "thickness_A": 17.0, "surface_cell": {"a": 5.23, "b": 13.63, "gamma": 90.0}}}, "values": {"surface_energy_J_per_m2": 2.17, "work_function_eV": 4.07, "tensile_surface_stress_averaged_over_directions_N_per_m": 2.1, "outer_atoms_move_out_from_slab_middle_A": {"Al": 0.06}}, "ground_state": {"method": "r²SCAN", "program": "dft", "energy_above_hull_meV_per_atom": 37, "magnetic_order": "none"}, "notes_on_the_results": {"notes": ["Another cut of this face gives 2.19 J/m²."]}, "run_times": {"this_property": ["The learned potential PET-OMat, first guess at the structure, which DFT may not use (6 atoms): 8 s on 4 vCPUs (AMD EPYC).", "The learned potential PET-OMat, screening and relaxations of candidate slabs, 4 runs (at most 112 atoms): from 33 s (1 face) to 3.1 min (14 faces) on 16 vCPUs, summing to 5.9 min.", "r²SCAN relaxation in a fixed cell, 4 runs (cell with vacuum): from 31 s (18 atoms, 49 k-points, 5 steps) to 2.0 min (60 atoms, 21 k-points, 6 steps) on 16 vCPUs, summing to 4.5 min.", "r²SCAN single point, 4 runs: from 23 s (6 atoms, 1,600 k-points) to 6.0 min (24 atoms, 100 k-points, cell with vacuum) on 4 vCPUs, summing to 9.7 min.", "r²SCAN single point, 4 runs: from 36 s (18 atoms, 121 k-points, cell with vacuum) to 2.7 min (60 atoms, 44 k-points, cell with vacuum) on 16 vCPUs (AMD EPYC), summing to 5.0 min.", "Together these used 4.8 vCPU-hours.", "These runs were for 4 cuts of its faces together."]}}